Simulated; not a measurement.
{"formula": "AgSnTeS4", "space_group": "Imma", "property": "optical response and colour of a metal", "method": {"name": "r²SCAN", "program": "dft", "known_error": "In our tests on 21 metals, its reflectance near 633 nm missed the measured one by 4 percentage points in the median, but by 19 to 28 in copper, TiN and AuAl₂, and in an earlier test by 38 in VN."}, "notes": ["The spectrum is that of independent particles, without local fields or spin–orbit coupling. The free electrons' damping isn't calculated, but taken as 0.1 eV. The transitions between bands are smeared by 0.1 eV, and their lifetimes, which would smooth peaks and dips, are left out.", "A reflectance is a flat surface's at normal incidence, and the colour is that of its mirror reflection in daylight. They and ε are means over polarisations. The film is free-standing and has that mean ε, and the sunlight is AM1.5G. The sphere is far smaller than the wavelength, and a value for a range is a mean over photon energy.", "The lowest plasmon is taken as the first energy at which ε₁ rises through zero with an ε₂ under 2, or under 5 if that zero is sharp. The strongest peak of energy loss can lie far higher. Over 8 eV ε₁ often grazes zero, so the plasmon can be many eV wide, and another zero could have counted. Its energy hasn't been tested against measurement."], "values": {"unscreened_plasma_energy_of_free_electrons_eV": 2.41, "least_unscreened_plasma_energy_over_polarisations_eV": 1.83, "polarisation_of_plasmon_and_onset": "along b", "lowest_plasmon_eV": 16.91, "interband_onset_eV": null, "reflectance_percent": {"450 nm": 45, "550 nm": 39, "633 nm": 34, "650 nm": 32}, "permittivity_at_633_nm": {"ε1": 13, "ε2": 3.6}, "interband_ε2": {"0.5 eV": 7.6, "0.75 eV": 10, "1 eV": 3.9, "1.25 eV": 1.8, "1.5 eV": 3.9, "2 eV": 3.9, "3 eV": 14, "5 eV": 7.9}, "colour_CIELAB": {"L*": 68, "a*": -1, "b*": -7, "C*": 7}, "sunlight_absorbed_by_an_opaque_piece_percent": 64, "daylight_through_a_10_nm_film_percent": 39, "width_of_hyperbolic_range_eV": 0.0, "absorption_of_a_small_sphere_in_water_um2_per_um3": {"400 to 700 nm": 6.7, "700 to 1350 nm": 4.1}, "mean_interband_ε2_from_800_to_2500_nm": 5.3}, "structure": {"cell": {"a": 7.682, "b": 8.266, "c": 10.599}, "sites": [["Ag", "4e", 0, 0.25, 0.6415], ["Sn", "4c", 0.25, 0.25, 0.25], ["Te", "4a", 0, 0, 0], ["S", "8h", 0, 0.0252, 0.2516], ["S", "8i", 0.232, 0.25, -0.0017]], "relaxed_in": "r²SCAN", "starting_structure": "a calculated one from the Alexandria database"}, "ground_state": {"method": "r²SCAN", "program": "dft", "energy_above_hull_meV_per_atom": 122, "magnetic_order": "none"}, "notes_on_the_results": {"notes": ["The free electrons' plasma energy is 2.41 eV (1.8 along a, 3.3 along b and 1.8 along c). The plasmon is given for light polarised along b, where the crystal conducts best. That polarisation's ε₁ first rises through zero at 1.14 eV, but with an ε₂ of 4.7 that is too damped to count as a plasmon. With such a loss a zero counts only if its width is under a fifth of its energy, and this one's width is 0.28 eV, which depends on the assumed damping. The lowest zero that is sharp, or has little loss, is the plasmon at 16.91 eV.", "Up to 8 eV, the mean ε₂ of the transitions between bands has local peaks of 10 at 0.7 eV and 17 at 3.4 eV. For light polarised along b, the ε₂ of the transitions between bands is already over 1 at 0.3 eV, the lowest energy that is looked at, so no onset is given. A clear window, in which it stays under 1 just above the plasmon, is looked for only where the plasmon lies under 5 eV.", "Between 0.5 and 5 eV, a small sphere of it in water absorbs with its most prominent peak at 1.09 eV, where its cross-section for each volume is 7.1 μm² per μm³ and ε is −1.7 + 5.8i for the polarisation that absorbs most. By 5 eV that cross-section has risen further, to 53. The sphere's plasmon needs ε₁ near −3.5 and a small ε₂.", "From 4.21 eV to 5.56 eV, ε₁ is negative for one polarisation and positive for another, and that is the widest of several such stretches. But to count as hyperbolic it has to be larger in size than ε₂ in both, and no such range is 0.05 eV wide. Within that stretch it comes nearest at 5.10 eV, where ε is 2.4 + 7.8i along a, −1.0 + 9.0i along b and −2.3 + 7.3i along c."]}, "run_times": {"this_property": ["r²SCAN single point with independent-particle optics (14 atoms, 192 k-points, 169 bands, k·p interpolation between the k-points): 1.9 min on 4 vCPUs (AMD EPYC)."]}}